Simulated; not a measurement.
{"formula": "AgGa3As2Se2", "space_group": "P-4m2", "property": "Raman spectrum", "method": {"name": "harmonic modes at Γ, from force constants, Born charges and Raman tensors by perturbation theory in r²SCAN, with Placzek's formula for a powder's areas at 532 nm and 300 K, off resonance", "program": "The DFT code, with our own scripts for the modes, their symmetries and their areas", "known_error": "In our tests on 40 insulators, half of 110 measured Raman lines were met within 1.4%, and nine in ten within 7%."}, "notes": ["Strongest means of largest area. Widths aren't calculated, and a narrow line may stand taller.", "Only a few kinds of bond are examined in naming a mode's motion, so it may also stretch others.", "The remaining notes are on the crystal's structure and ground state.", "r²SCAN puts Cu's and Ag's filled d levels too high, so such a compound's gap is typically 0.6 to 1.1 eV too narrow, and can close."], "caution": "Some of these results are doubtful; see the notes after them.", "values": {"lines_allowed_by_symmetry": 14, "strongest_line_cm-1": null, "strongest_line_percent_of_area": null, "strongest_line_efficiency_1e-9_per_cm_per_sr": null, "total_efficiency_1e-9_per_cm_per_sr": null, "lines": [{"frequency_cm-1": 33, "symmetry": "E", "area_percent_of_strongest": null, "kinetic_energy_and_motion": "Ag 57%, Se 21%"}, {"frequency_cm-1": 61, "symmetry": "E", "area_percent_of_strongest": null, "kinetic_energy_and_motion": "Ga 54%, As 28%, Se 18%"}, {"frequency_cm-1": 79, "symmetry": "E", "area_percent_of_strongest": null, "kinetic_energy_and_motion": "Ga 58%, As 30%"}, {"frequency_cm-1": 105, "symmetry": "B2", "area_percent_of_strongest": null, "kinetic_energy_and_motion": "Ag 65%, As 20%"}, {"frequency_cm-1": 110, "symmetry": "A1", "area_percent_of_strongest": null, "kinetic_energy_and_motion": "Se 46%, Ga 38%, As 16%"}, {"frequency_cm-1": 137, "symmetry": "E", "area_percent_of_strongest": null, "kinetic_energy_and_motion": "Se 73%, Ag 24%"}, {"frequency_cm-1": 167, "symmetry": "B2", "area_percent_of_strongest": null, "kinetic_energy_and_motion": "Se 49%, Ga 24%, Ag 17%"}, {"frequency_cm-1": 210, "symmetry": "A1", "area_percent_of_strongest": null, "kinetic_energy_and_motion": "As 58%, Se 39%"}, {"frequency_cm-1": 213, "symmetry": "E", "area_percent_of_strongest": null, "kinetic_energy_and_motion": "Se 50%, Ga 50%; stretches Ga–Se"}, {"frequency_cm-1": 253, "symmetry": "E", "area_percent_of_strongest": null, "kinetic_energy_and_motion": "As 57%, Ga 43%; stretches Ga–As"}, {"frequency_cm-1": 253, "symmetry": "B2", "area_percent_of_strongest": null, "kinetic_energy_and_motion": "Ga 76%, Se 24%; stretches Ga–Se and Ga–As"}, {"frequency_cm-1": 263, "symmetry": "E", "area_percent_of_strongest": null, "kinetic_energy_and_motion": "As 52%, Ga 48%; stretches Ga–As"}, {"frequency_cm-1": 273, "symmetry": "B2", "area_percent_of_strongest": null, "kinetic_energy_and_motion": "Ga 52%, As 47%; stretches Ga–As"}, {"frequency_cm-1": 278, "symmetry": "A1", "area_percent_of_strongest": null, "kinetic_energy_and_motion": "Ga 58%, As 26%, Se 16%; stretches Ga–As and Ga–Se"}], "optical_modes_by_where_symmetry_allows_them": {"Raman": "3A1", "Raman and infrared": "4B2 + 7E"}, "mean_electronic_permittivity": 9.89}, "structure": {"cell": {"a": 3.992, "c": 11.979}, "sites": [["Ag", "1a", 0, 0, 0], ["Ga", "1d", 0, 0, 0.5], ["Ga", "2f", 0.5, 0.5, 0.2637], ["As", "2g", 0, 0.5, 0.3815], ["Se", "2g", 0, 0.5, 0.855]], "relaxed_in": "r²SCAN", "starting_structure": "a calculated one, made by putting other elements into a structure from the Materials Project or the Crystallography Open Database and relaxing it with the learned potential PET-OMat"}, "ground_state": {"method": "r²SCAN", "program": "dft", "energy_above_hull_meV_per_atom": 16, "magnetic_order": "none"}, "notes_on_the_results": {"notes": ["In r²SCAN the least direct gap is only 0.45 eV, under our limit of 0.7 eV, below which a response of third order depends strongly on the gap, and may not be converged. So the lines' areas are unsettled, and nothing that rests on them counts as a value.", "Its lines under 50 cm⁻¹ aren't counted among the strongest, in the shares or in the efficiencies. They lie close to the laser's own line, and their areas go nearly as the inverse square of an unsure frequency. As calculated, and in percent of the strongest line above 50 cm⁻¹, the area is 40 at 33 cm⁻¹.", "By the unsettled areas, the line of largest area above 50 cm⁻¹, at 110 cm⁻¹ and of symmetry A1, has an efficiency of 13098 × 10⁻⁹ per cm and steradian, and 63% of the area of all the transverse lines above 50 cm⁻¹. Together, they have 20831 × 10⁻⁹ per cm and steradian.", "In the vibration at 110 cm⁻¹, with the largest move of an atom taken as 0.1 Å, the first-order changes of length include +0.02 to +0.04 Å for Ga–As (2.44 to 2.45 Å long) and −0.07 Å for Ag–Se (2.65 Å long).", "For the three strongest lines above 50 cm⁻¹ by the unsettled areas, the sites with at least 15% of the kinetic energy are: Se (46%), Ga2 (38%) and As (16%) in the A1 line at 110 cm⁻¹; Se (73%) and Ag (24%) in the E line at 137 cm⁻¹; As (58%) and Se (39%) in the A1 line at 210 cm⁻¹. An element's sites are numbered in the structure's order.", "With a least direct gap of only 0.45 eV in r²SCAN, the Raman strengths are rough, and in our test a gap of 1.2 eV gave ZnO the wrong strongest line. They grow fast as a gap narrows, so any error in the gap shows in them, and a laser of 2.33 eV that is near the real gap, or above it, gives other strengths, by resonance.", "Polar modes are given at their transverse frequencies, with only the Raman area that is scattered within about 15 cm⁻¹ of those. Their longitudinal and oblique waves scatter at other frequencies, up to 285 cm⁻¹, and are left out of the lines, the total and the shares.", "A separate calculation of its harmonic spectrum, by frozen waves, found no imaginary mode at its own wavevectors."]}, "run_times": {"this_property": ["r²SCAN DFPT Γ-point phonons, permittivity and Born charges with their ground state (8 atoms, 196 k-points, further k-points of its own for the field's response): 1.8 min on 16 vCPUs (AMD EPYC).", "r²SCAN DFPT Raman tensors and χ⁽²⁾ with their ground state (8 atoms, 72 k-points, 676-point k-mesh for the density and further k-points of its own for the field's response): 9.6 min on 16 vCPUs (AMD EPYC).", "Together these used 3.0 vCPU-hours."]}}